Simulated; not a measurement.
{"formula": "Cu2GaAlSe2S2", "space_group": "C2", "property": "point defect", "of": {"defect": "F on S's site"}, "method": {"name": "HSE06 supercell at one k-point, with the atoms held where r²SCAN left them after a search in PBEsol, and corrected for its size", "program": "VASP 6.6.1, with our DFT code for the band gap and the permittivities, and pydefect 0.10.1 for the correction"}, "notes": ["Charges from +1 to −1 were calculated, in a supercell of 48 atoms whose images lie 10.2 Å apart. There, at one mean-value k-point, away from Γ, VASP relaxed eleven defect structures with PBEsol, and then, with r²SCAN, the best at each charge that the defect held. A relaxation stops, often at its first step in the second functional, once it is predicted to gain under 4 meV more in the first or 8 meV in the second, and that gain is counted. One that runs out of steps may have up to 50 meV left. The size correction (after Kumagai and Oba) uses a static permittivity of 9.2 to 9.9 by axis.", "Only the nearest neighbours are listed, so longer bonds may be left out.", "The remaining notes are on the crystal's structure and ground state.", "r²SCAN puts Cu's and Ag's filled d levels too high, so such a compound's gap is typically 0.6 to 1.1 eV too narrow, and can close."], "structure": {"cell": {"a": 7.705, "b": 10.788, "c": 5.462, "beta": 135.1}, "sites": [["Cu", "2a", 0, 0, 0], ["Cu", "2b", 0, 0.2795, 0.5], ["Ga", "2a", 0, 0.5131, 0], ["Al", "2b", 0, 0.7711, 0.5], ["Se", "4c", 0.2442, 0.1417, 0.9971], ["S", "4c", 0.249, 0.8897, 0.5072]], "relaxed_in": "r²SCAN", "starting_structure": "a calculated one from the Materials Project"}, "values": {"host_band_gap_eV": 2.17, "stable_charges": [1, -1], "transition_levels": [{"charges": "+1/-1", "above_valence_band_eV": 1.28, "below_conduction_band_eV": 0.89}]}, "ground_state": {"method": "r²SCAN", "program": "our DFT code", "energy_above_hull_meV_per_atom": 30, "magnetic_order": "none"}, "notes_on_the_results": {"notes": ["VASP then ran HSE06 on four of the defect's structures and on the perfect cell, with the atoms held. Those are the states that were stable in r²SCAN or might become so, and the hybrid hasn't tested any other charge. The valence-band top is the perfect cell's highest level, moved by r²SCAN's step from its k-point to the true top, and the gap of 2.2 eV is HSE06's by our DFT code.", "As the Fermi level rises through the gap, the defect's charge goes from +1 to −1. (+1/−1) lies 1.28 eV above the valence-band top and 0.89 eV below the conduction-band bottom. It takes more than one electron at once (negative U), and there the charge 0 lies 0.16 eV higher.", "Counting from the valence-band top, the study from r²SCAN's energies, in the same gap, has (+1/−1) at 1.26 eV.", "At a charge of +1, it has 1 Al at 1.77 Å and 1 Ga at 2.16 Å, where S had 1 Al at 2.28 Å, 2 Cu at 2.29 Å and 1 Ga at 2.32 Å (of which 2 Cu are now 3.50 to 3.57 Å away), and lies 0.8 Å off the site, and 2 Cu atoms have moved 0.7 Å away from the defect's site. At a charge of −1, it has 1 Al at 1.70 Å, where S had 1 Al at 2.28 Å, 2 Cu at 2.29 Å and 1 Ga at 2.32 Å (of which 2 Cu are now 2.55 to 3.12 Å away and 1 Ga is now 2.64 Å away), and lies 1.1 Å off the site, and one Ga atom has moved 1.0 Å towards the defect's site."], "on_the_method": {"known_error": "Twenty donors' levels were 0.13 eV from measured ones on average, but the eight deeper than 0.1 eV were 0.3 off and the worst 1.2."}}, "run_times": {"this_property": ["Our DFT code, r²SCAN single point (8 atoms, 75 k-points): 11 s on 4 vCPUs (Intel Xeon 6975P-C).", "Our DFT code, HSE06 single point with band energies (8 atoms, 112 k-points, bands at 3 k-points): 2.0 min on 16 vCPUs (AMD EPYC).", "Our DFT code, r²SCAN single point with band energies (8 atoms, 128 k-points, bands at 4 k-points): 14 s on 4 vCPUs (AMD EPYC).", "Our DFT code, r²SCAN DFPT Γ-point phonons, permittivity and Born charges with their ground state (8 atoms, 128 k-points, further k-points of its own for the field's response): 93 s on 16 vCPUs (AMD EPYC).", "pydefect, finite-size charge corrections, 19 runs: 2 to 3 s each on 4 vCPUs (AMD EPYC), summing to 49 s.", "Its runs, timed or not, include those on the perfect crystal, and the semilocal search for the defect's structures."]}}